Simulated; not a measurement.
{"formula": "Tl2UPuSe4", "space_group": "P2/m", "property": "altermagnetism and spin splitting", "method": {"name": "r²SCAN+rVV10", "program": "dft", "known_error": "Its classing of a given order agreed with a second analysis for all 137 antiferromagnets in our tests, so it is as sure as the calculated order and structure."}, "notes": ["These values belong to the calculated collinear order, which may well not be the real one, and another order would have others.", "The values leave out spin–orbit coupling.", "The remaining notes are on the crystal's structure and ground state.", "A partly filled 5f shell has several states in r²SCAN, and a calculation can end in one that is up to 0.1 eV per atom above the lowest, with another gap and another ranking of the magnetic orders.", "The moments on uranium and plutonium are the spins alone, without the orbital moment, which opposes the spin and is usually as large or larger. The real moments on uranium and plutonium, and their order, may be quite different, or they may vanish. With five 5f electrons plutonium's real moment is about 1 μB at most, and with six it is zero, so a larger spin here doesn't mean a larger real moment.", "r²SCAN puts the filled 5f levels of uranium and plutonium too high and the empty ones too low, so the real gap may be much wider than r²SCAN's.", "The ground state's band edges weren't searched for again with spin–orbit coupling, so its gap with that may be too wide. The ground state's two gaps alone don't show whether spin–orbit coupling has inverted the bands.", "r²SCAN+rVV10 can choose the wrong magnetic order, or give one to a crystal that really has none."], "caution": "The crystal's structure or ground state is in some doubt; see the notes after the results.", "values": {"is_altermagnet": false, "largest_spin_moment_within_a_sphere_μB": 4.91}, "structure": {"cell": {"a": 7.379, "b": 4.248, "c": 8.045, "beta": 107.83}, "sites": [["Tl", "1a", 0, 0, 0], ["Tl", "1e", 0.5, 0.5, 0], ["U", "1f", 0, 0.5, 0.5], ["Pu", "1g", 0.5, 0, 0.5], ["Se", "2m", 0.2358, 0, 0.7101], ["Se", "2n", 0.2626, 0.5, 0.2903]], "relaxed_in": "r²SCAN+rVV10", "starting_structure": "a calculated one from the Alexandria database"}, "ground_state": {"method": "r²SCAN+rVV10", "program": "dft", "energy_above_hull_meV_per_atom": 2, "magnetic_order": "antiferromagnetic", "kind_of_order_is_decided_in_this_method": false}, "notes_on_the_results": {"notes": ["In the calculated order, spins are opposed in half of the Pu–Pu pairs at 4.25 Å and in half of the U–U pairs at 4.25 Å. The real crystal's pattern can be another.", "It isn't an altermagnet, since a translation takes one spin's atoms to the other's, which makes the two spins' bands the same at every k-point. None of the orders that were searched is one.", "The remaining notes are on the crystal's structure and ground state.", "In its magnetic order, a distortion strains the crystal by up to 0.4%, which is averaged out in the structure that is given."]}}